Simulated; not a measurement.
{"formula": "Na2Sb4O7", "space_group": "C2/c", "property": "point defect", "of": {"defect": "V on Sb's site", "site": ["Sb", "8f", 0.214, 0.4318, 0.2758]}, "method": {"name": "DD-RSH-CAM supercell at one k-point, with the atoms held where r²SCAN left them after a search in PBEsol, and corrected for its size", "program": "Our DFT code for the hybrid's energies, with VASP 6.6.1 for the search and the defect's orbitals, our DFT code for the band gap and the permittivities, and pydefect 0.10.1 for the correction", "known_error": "Only four levels of V to Ni in semiconductors were checked, which were 0.5 eV from measured ones on average and up to 1.2. Those checks against measurement, and any on this hybrid's levels in the notes, took its energies from VASP, and weren't repeated with our DFT code's, which are used here."}, "notes": ["Where V has a partly filled d or f shell, its levels are less sure, since its structures and spins come from semilocal functionals, and a hybrid too can misplace such a shell.", "Only the nearest neighbours are listed, so longer bonds may be left out.", "In our tests on nine oxides of Zn, Cd or main-group metals, DD-RSH-CAM's gap was always wider than the measured one, by 0.7 eV on average. So this gap may be too wide, and levels may lie nearer one edge or both than is given.", "The remaining notes are on the crystal's structure and ground state.", "The gap in r²SCAN is typically 20 to 30% too narrow, by our tests."], "caution": "Some of these results are doubtful; see the notes after them.", "structure": {"cell": {"a": 11.259, "b": 16.712, "c": 5.688, "beta": 117}, "sites": [["Na", "8f", 0.0801, 0.0931, 0.0731], ["Sb", "8f", 0.1421, 0.2453, 0.682], ["Sb", "8f", 0.214, 0.4318, 0.2758], ["O", "4e", 0, 0.8044, 0.25], ["O", "8f", 0.1357, 0.1357, 0.4932], ["O", "8f", 0.2067, 0.3158, 0.0422], ["O", "8f", 0.1935, 0.0131, 0.8996]], "relaxed_in": "r²SCAN", "starting_structure": "a measured one from the Crystallography Open Database"}, "values": {"host_band_gap_eV": 5.2, "stable_charges": [2, 1, 0, -1], "transition_levels": [{"charges": "+2/+1", "above_valence_band_eV": 1.65, "below_conduction_band_eV": 3.55}, {"charges": "+1/0", "above_valence_band_eV": 2.3, "below_conduction_band_eV": 2.9}, {"charges": "0/-1", "above_valence_band_eV": 3.74, "below_conduction_band_eV": 1.46}]}, "ground_state": {"method": "r²SCAN", "program": "our DFT code", "energy_above_hull_meV_per_atom": 0, "magnetic_order": "none"}, "notes_on_the_results": {"notes": ["Charges from +2 to −2 were calculated, in a supercell of 52 atoms whose images lie 10.2 Å apart. There, at one mean-value k-point, away from Γ, VASP relaxed 26 defect structures with PBEsol, and then, with r²SCAN, the best at each charge that the defect held. A relaxation stops, often at its first step in the second functional, once it is predicted to gain under 4 meV more in the first or 8 meV in the second, and that gain is counted. One that runs out of steps may have up to 50 meV left. The size correction (after Kumagai and Oba) uses a static permittivity of 9 to 22 by axis. Of two sites it is on the one that is lowest at a charge of +2, by 0.59 eV in PBEsol. Its other charges were started only there, and on another site its levels may differ.", "VASP then ran DD-RSH-CAM on four of the defect's structures and on the perfect cell, with the atoms held. Those are the states that were stable in r²SCAN or might become so, with any other spin that lay lowest in PBEsol but that neither of the two could hold, and the hybrid hasn't tested any other charge. The valence-band top is the perfect cell's highest level, moved by r²SCAN's step from its k-point to the true top, and the gap of 5.2 eV is DD-RSH-CAM's by our DFT code. These values leave out spin–orbit coupling, which hardly changes the ground state's gap. DD-RSH-CAM's share of exact exchange falls from 100% at short range to 27% at long range, which is the inverse of the crystal's electronic permittivity, and is half way between at 0.4 Å. Our DFT code then ran each of VASP's DD-RSH-CAM supercells again, with its own PAW files, starting from VASP's spins, and sought no other spin. The hybrid's energies and forces, the potentials for its size corrections and the perfect cell's levels are all our DFT code's. VASP's runs give only the shapes and heights of the defect's orbitals, which decide whether a state counts, and the atoms' shares of the spin.", "As the Fermi level rises through the gap, the defect's charge goes from +2 to +1, then 0, then −1. (+2/+1) lies 1.65 eV above the valence-band top and 3.55 eV below the conduction-band bottom. (+1/0) lies 2.30 eV above the valence-band top and 2.90 eV below the conduction-band bottom. (0/−1) lies 3.74 eV above the valence-band top and 1.46 eV below the conduction-band bottom.", "At a charge of +2, it has 4 O at 1.68 to 1.81 Å, where Sb had 4 O at 1.96 to 2.33 Å, and lies 0.6 Å off the site, and one O atom has moved 1.1 Å off its site. At a charge of +1, with one unpaired electron and 92% of the atoms' spin on one V, it has 4 O at 1.72 to 1.94 Å, where Sb had 4 O at 1.96 to 2.33 Å, and lies 0.5 Å off the site, and one O atom has moved 0.9 Å towards the defect's site. At a charge of 0, with two unpaired electrons and 98% of the atoms' spin on one V, it has 4 O at 1.79 to 2.03 Å, where Sb had 4 O at 1.96 to 2.33 Å, and lies 0.5 Å off the site. At a charge of −1, with three unpaired electrons and 97% of the atoms' spin on one V, it has 4 O at 1.92 to 2.20 Å, where Sb had 4 O at 1.96 to 2.33 Å, and lies 0.4 Å off the site.", "At a charge of +2, DD-RSH-CAM leaves a force of 2.0 eV/Å, net of any in the perfect cell, on an atom, so that state might gain up to some tenths of an eV by relaxing."]}, "run_times": {"this_property": ["Our DFT code, r²SCAN DFPT permittivity and Born charges with their ground state (26 atoms, 24 k-points, further k-points of its own for the field's response): 23 s on 16 vCPUs (AMD EPYC).", "Our DFT code, RPA@r²SCAN dielectric matrix at one q-point with its ground state (26 atoms, 3 k-points, 1,989 empty bands, 150 eV screening cutoff): 2.5 min on 16 vCPUs (Intel Xeon).", "Our DFT code, DD-RSH-CAM single point (26 atoms, 18 k-points): 2.0 min on 16 vCPUs (Intel Xeon).", "Our DFT code, DD-RSH-CAM's screened stand-in single point with band energies (26 atoms, 18 k-points, bands at 3 k-points): 3.2 min on 16 vCPUs (Intel Xeon).", "Our DFT code, r²SCAN single point (26 atoms, 24 k-points): 17 s on 4 vCPUs (Intel Xeon).", "Our DFT code, HSE06 single point with band energies (26 atoms, 18 k-points, bands at 3 k-points): 2.5 min on 16 vCPUs (Intel Xeon).", "Our DFT code, r²SCAN single point with band energies (26 atoms, 45 k-points, bands at 4 k-points): 13 s on 16 vCPUs (Intel Xeon).", "Our DFT code, r²SCAN DFPT Γ-point phonons, permittivity and Born charges with their ground state (26 atoms, 24 k-points, further k-points of its own for the field's response): 2.4 min on 16 vCPUs (Intel Xeon).", "pydefect, finite-size charge corrections, 29 runs: 2 to 8 s each on 4 vCPUs, summing to 68 s.", "Our DFT code, DD-RSH-CAM single point of a supercell, 5 runs (52 atoms, 1 k-point): from 3.3 min to 24 min (spin-polarised) on 4 vCPUs (Intel Xeon), summing to 49 min.", "Its runs, timed or not, include those on the perfect crystal, and the semilocal search for the defect's structures."]}}